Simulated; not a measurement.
{"material": "amorphous HfO₂", "defect": "interstitial Mg", "method": "These results are calculated by density functional theory, in the hybrid HSE06 unless a key names another functional. The film is modelled by 6 periodic cells, with no surface, which were chosen from 12 for a low energy and a wide gap. First the learned potential PET-MAD-S 1.6 quenched them from the melt at about 70 K/ps, with springs to keep hot anions from pairing. r²SCAN then aged each by keeping whichever of over 100 local disturbances lowered it, and r²SCAN+rVV10 relaxed it to zero stress. Plain r²SCAN then relaxed its atoms once more. Each site is a random hollow of a cell. The film only relaxes about the defect, and isn't melted or annealed with it, so an impurity that was there during growth may be bonded otherwise. The search can move the defect by a bond or more, and to another place at each charge. Our plane-wave PAW DFT code relaxed each charge at fixed volume and spin, first in r²SCAN (500 eV) from distorted starts and from the neighbouring charges' structures, and then in HSE06 (450 eV) from the best of those, at Γ. Spin–orbit coupling and zero-point motion are left out. Charged cells have Kumagai and Oba's correction, and vertical levels that of Gake et al., both in our own code, with the film's dielectric constants from perturbation theory in r²SCAN, at Γ in one to three of its cells.", "known_error": "In our tests, mostly on vacancies, H and main-group guests in oxides and nitrides, a site's thermodynamic level in HSE06 moved by 0.05 eV in VASP at the same structures (root mean square), by 0.2 in a cell four times as large, and by 0.2 with 60% more starts, which moved a mean of six sites by 0.1. Most hardly moved, and a few by 1 eV or more. Those starts moved HSE06's vertical levels by 0.4 eV, and formation energies in both HSE06 and r²SCAN by 0.2, apart from two sites in Si₃N₄. Where we compared them, HSE06's gaps of such cells lay from about 1.5 eV under measured ones (SiO₂ and AlN) to about 1 over (Nb₂O₅), so whether a level near an edge is in a real film's gap isn't settled.", "check_against_measurements": "In HSE06, eleven vertical levels in amorphous oxides were 0.9 eV from measured absorption, photoemission and detrapping energies (root mean square), which misses our bar of 0.6, though an absorption also has the attraction that these leave out. The error in a change was 1.2 eV, against 2.1 for predicting none. HSE06's thermodynamic levels in two silicate glasses failed against redox potentials in melts: under 80% of pairs were in order, and changes were worse than predicting none. A melt compensates each charge and these cells don't, and the errors follow the defect's charge, by about 1 eV for each unit.", "definitions": "A level is the Fermi level at which two relaxed charges are equal in energy, whatever barrier lies between them. A vertical level keeps the atoms of its first charge, and has no attraction between electron and hole. Each method's edges are its own highest filled and lowest empty levels of the same cell with nothing added. They can be tail states, and they and the film's own traps can lie on the miscoordinated atoms that a fast quench leaves. U is the level at which a charge gains an electron less that at which it loses one. It is given only at sites where every carrier is on or beside the defect, and the spin on the Mg changes in both steps with no bond between anions made or broken, so its mean needn't be the difference of the mean levels. A carrier counts as spread if under about half of it lies in a sphere of 15 atoms' volume. So small a cell can't hold a shallow, hydrogen-like state. A state with no unpaired electron is spin-restricted. Each method has its own state of each charge, which is the lowest that it found, except that one with a spread carrier has to be 0.7 eV lower to count, and one with a carrier trapped elsewhere 0.5 eV. Charges that weren't tried can be lower, as the film itself can trap further carriers. A bond is any contact within 0.45 Å of the covalent radii's sum that no third atom bridges at over 80°. Formation energies have the Fermi level at the method's own valence edge, and exchange atoms with hcp Mg. They leave out what the glass itself gained, where undoing the defect shows a gain. If the Mg held all the change, its formal valence would be the charge. An atom's spin or share is that in its Voronoi cell.", "charges_tried": ["+2", "+1", "0"], "site": "3 of 6", "place_angstrom": [0.28, 8.64, 8.55], "the_host_cells_atoms_by_number_of_bonds_in_r2scan": {"Hf": {"5": 1, "6": 13, "7": 21, "8": 1}, "O": {"2": 1, "3": 49, "4": 21, "5": 1}}, "structure_before_relaxing_made_from_the_r2scan_host": {"lattice_angstrom": [[10.938, -0.028, -0.03], [-0.025, 11.198, -0.152], [-0.032, -0.155, 10.97]], "positions_angstrom": {"Hf1": [6.68, 6.66, 3.52], "Hf2": [5.98, 1.16, 1.39], "Hf3": [10.53, 9.28, 6.73], "Hf4": [8.79, 0.35, 9.76], "Hf5": [5.12, 8.15, 1.07], "Hf6": [5.06, 5.29, 9.14], "Hf7": [2.03, 9.23, 1.51], "Hf8": [10.78, 1.2, 7.3], "Hf9": [0.88, 11.02, 4.26], "Hf10": [2.1, 4.07, 8.31], "Hf11": [7.64, 8.37, 9.2], "Hf12": [6.44, 10.15, 6.79], "Hf13": [2.28, 2.23, 1.56], "Hf14": [10.41, 8.07, 0.11], "Hf15": [1.04, 5.84, 5.53], "Hf16": [5.57, 2.1, 8.78], "Hf17": [10.15, 6.3, 8.27], "Hf18": [4.31, 5.18, 5.21], "Hf19": [4.87, 4.41, 1.29], "Hf20": [6.79, 6.37, 6.71], "Hf21": [10.22, 4.42, 2.96], "Hf22": [9.7, 7.99, 3.35], "Hf23": [2.2, 5.89, 10.92], "Hf24": [1.15, -0.02, 10.28], "Hf25": [4.48, 10.11, 9.85], "Hf26": [7.17, 3.62, 3.73], "Hf27": [3.73, 8.35, 4.34], "Hf28": [1.99, 2.65, 5.27], "Hf29": [8.8, 1.16, 4.87], "Hf30": [8.14, 5.59, 0.51], "Hf31": [3.17, 10.43, 6.83], "Hf32": [6.45, 10.24, 3.34], "Hf33": [9.12, 10.87, 1.59], "Hf34": [5.0, 1.33, 5.14], "Hf35": [8.44, 3.49, 8.12], "Hf36": [10.64, 3.07, 10.77], "O37": [4.13, 3.11, 4.81], "O38": [10.12, 0.3, 3.44], "O39": [2.72, 10.81, 8.86], "O40": [5.93, 8.7, 10.24], "O41": [3.45, 8.84, 10.97], "O42": [2.77, 8.72, 6.07], "O43": [6.44, 3.84, 8.11], "O44": [6.55, 6.6, 8.76], "O45": [6.88, 2.2, 5.1], "O46": [9.47, 10.98, 6.2], "O47": [2.85, 4.48, 1.15], "O48": [9.28, 4.02, 1.08], "O49": [10.67, 6.25, 3.95], "O50": [9.57, 6.83, 1.56], "O51": [7.49, 10.39, 8.51], "O52": [5.23, 0.78, 10.31], "O53": [7.72, 0.53, 11.42], "O54": [2.3, 9.81, 3.5], "O55": [0.19, 7.32, 6.65], "O56": [2.79, 6.46, 4.64], "O57": [10.61, 10.83, 8.56], "O58": [3.47, 7.97, 2.3], "O59": [5.57, 10.28, 1.34], "O60": [8.95, 9.64, -0.3], "O61": [5.37, 0.91, 7.2], "O62": [8.14, 7.46, 4.57], "O63": [7.1, 8.33, 7.02], "O64": [10.7, 9.17, 4.68], "O65": [1.09, 4.36, 10.06], "O66": [9.1, 3.02, 3.86], "O67": [0.47, 6.8, 9.77], "O68": [8.19, 9.33, 2.62], "O69": [4.89, 10.07, 5.2], "O70": [5.29, 7.09, 5.11], "O71": [1.27, 7.32, 1.15], "O72": [0.41, 4.92, 7.39], "O73": [1.51, 1.97, 10.61], "O74": [8.54, 5.43, 7.22], "O75": [4.37, 6.29, 0.14], "O76": [7.69, 0.67, 2.88], "O77": [10.01, 2.09, 9.04], "O78": [4.01, 3.38, 8.98], "O79": [9.32, 4.5, 9.63], "O80": [0.77, 4.07, 4.46], "O81": [5.13, 5.16, 3.13], "O82": [9.46, 8.28, 8.15], "O83": [4.26, 2.41, 1.27], "O84": [7.54, 1.86, 9.11], "O85": [6.68, 6.8, 1.4], "O86": [0.9, 9.48, -0.3], "O87": [7.26, 10.9, 5.1], "O88": [6.61, 5.03, 5.09], "O89": [9.15, 2.34, 6.62], "O90": [2.61, 4.49, 6.27], "O91": [5.66, 8.41, 3.12], "O92": [1.95, 1.58, 3.46], "O93": [3.05, 0.81, 5.67], "O94": [2.23, 11.33, 0.97], "O95": [5.2, 0.71, 3.31], "O96": [0.23, 1.56, 5.35], "O97": [3.02, 5.78, 8.99], "O98": [1.09, 10.68, 6.47], "O99": [4.92, 5.58, 7.08], "O100": [10.31, 0.84, 0.31], "O101": [0.56, 3.38, 1.78], "O102": [10.72, 9.29, 1.93], "O103": [6.3, 4.62, -0.23], "O104": [8.11, 5.24, 2.87], "O105": [4.79, 9.66, 7.92], "O106": [6.48, 3.09, 1.97], "O107": [8.74, 6.89, 10.13], "O108": [1.59, 2.31, 7.4], "Mg109": [0.28, 8.64, 8.55]}}, "gap_in_hse06_ev": 5.76, "gap_in_r2scan_ev": 4.62, "levels": [{"charges": "+2/+1", "above_valence_edge_in_hse06_ev": 4.47, "below_conduction_edge_in_hse06_ev": 1.29, "above_valence_edge_in_r2scan_ev": 3.64}, {"charges": "+1/0", "above_valence_edge_in_hse06_ev": 4.48, "below_conduction_edge_in_hse06_ev": 1.28, "above_valence_edge_in_r2scan_ev": 3.76}], "u_by_charge_in_hse06_ev": {"+1": 0.01}, "states_in_hse06": [{"charge": "+2", "unpaired_electrons": 0, "lowest_of_the_charges_tried_at_fermi_levels": "below 4.47 eV", "formation_energy_in_r2scan_ev": -6.99, "correction_included_in_hse06_ev": 0.64, "bonds_of_the_added_Mg": "O at 1.99, O at 2.02, O at 2.06, O at 2.20 Å", "unpaired_electrons_tried_in_either_method": [0], "starts": {"HSE06": 1, "r²SCAN": 8}, "largest_force_ev_per_angstrom": 0.046, "relaxed_positions_of_atoms_that_moved_over_0.15_angstrom": {"O42": [2.91, 8.58, 6.46], "O55": [0.48, 7.38, 6.8], "O67": [0.63, 7.01, 9.57], "O82": [9.35, 8.14, 7.97], "O97": [3.02, 5.95, 8.89], "O105": [4.82, 9.79, 8.03], "Mg109": [2.1, 7.47, 8.0]}}, {"charge": "+1", "unpaired_electrons": 1, "carriers": "on or beside the defect", "lowest_of_the_charges_tried_at_fermi_levels": "above 4.47 eV and below 4.48 eV", "formation_energy_in_r2scan_ev": -3.35, "correction_included_in_hse06_ev": 0.24, "bonds_of_the_added_Mg": "O at 2.05, O at 2.06, O at 2.17, O at 2.23 Å", "atoms_with_most_spin": [{"atom": "Hf3", "spin": 0.3, "from_the_added_atom_angstrom": 3.1, "bonds": "O at 2.03, O at 2.09, O at 2.11, O at 2.14, O at 2.15, O at 2.35 Å"}, {"atom": "Mg109", "spin": 0.24}], "other_minima": [{"uncorrected_energy_over_this_in_hse06_ev": 0.2, "unpaired_electrons": 1}], "unpaired_electrons_tried_in_either_method": [1], "starts": {"HSE06": 2, "r²SCAN": 18}, "largest_force_ev_per_angstrom": 0.026, "relaxed_positions_of_atoms_that_moved_over_0.15_angstrom": {"O39": [2.78, 10.94, 8.93], "O42": [2.9, 8.57, 6.31], "O55": [0.44, 7.28, 6.78], "O67": [0.59, 6.94, 9.62], "O82": [9.39, 8.15, 8.02], "O93": [3.13, 0.87, 5.8], "O97": [2.98, 5.97, 8.86], "Mg109": [2.03, 7.6, 8.04]}}, {"charge": "0", "unpaired_electrons": 0, "carriers": "on or beside the defect", "lowest_of_the_charges_tried_at_fermi_levels": "above 4.48 eV", "formation_energy_in_r2scan_ev": 0.4, "bonds_of_the_added_Mg": "O at 2.09, O at 2.11, O at 2.14, O at 2.46 Å", "other_minima": [{"uncorrected_energy_over_this_in_hse06_ev": 0.73, "unpaired_electrons": 2, "carriers": "some trapped elsewhere in the film"}], "unpaired_electrons_tried_in_either_method": [0, 2], "starts": {"HSE06": 3, "r²SCAN": 30}, "largest_force_ev_per_angstrom": 0.016, "relaxed_positions_of_atoms_that_moved_over_0.15_angstrom": {"Hf3": [10.68, 9.27, 6.86], "Hf31": [2.93, 10.37, 7.09], "O39": [2.88, 11.12, 9.05], "O42": [2.94, 8.64, 6.16], "O55": [0.45, 7.28, 6.81], "O61": [5.55, 0.99, 7.18], "O67": [0.56, 6.93, 9.65], "O69": [5.01, 10.04, 5.08], "O93": [3.14, 0.84, 5.88], "O97": [2.96, 5.97, 8.89], "O98": [1.07, 10.82, 6.33], "Mg109": [1.95, 7.69, 8.21]}}]}